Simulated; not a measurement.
{"series": "dissociative adsorption, as the crystal changes (reaction: AsH₂C(CH₃)₃(g) → AsHC(CH₃)₃* + H*; face: (001)-β2(2×4); cover of the other sites: none; site: a threefold atom at the trench's edge and the dimer atom that it bears)", "what_changes": "the crystal", "about": "These values are gathered from the members' own records, and the series may have further members that aren't given here. A pair of members is compared in the methods that have both. The methods disagree on it if two put it in opposite orders, each by more than any stated margin, and it's otherwise too close to tell if one is within that margin. Signs are counted likewise. A percentage is null where the mean size is within the margin. Agreement between methods doesn't show that they're right.", "quantities": [{"quantity": "the barrier from the lowest earlier minimum on the surface to the saddle, in eV", "methods_and_checks": ["Plane-wave PAW DFT on slabs in the DFT code, with no zero-point terms. A learned potential proposed the structures, r²SCAN+rVV10 converged them, and any other method is a single point on those. This sort of step missed our check against measurements. Against 3 measured activation energies of hydrides' and HCl's sticking on Si(001) and Ge(001), with zero-point terms added and the lowest of our mechanisms for each, r²SCAN+rVV10 was off by 0.33 eV on average (98% of their mean size), and too low in each. On the same structures the error was 0.26 eV (77%) in HSE06-D3(BJ), 0.21 eV (62%) in rev-vdW-DF2, 0.19 eV (57%) in RPBE. An apparent activation energy of sticking is only a rough measure of the saddle's energy from the gas. RPBE has no dispersion term, so can put a state that dispersion binds, as it does a large adsorbed molecule, far too high. The methods' agreement is therefore also counted without it."], "members": [{"member": "GaAs, at a threefold atom at the trench's edge and the dimer atom that it bears (bare Ga and bare As)", "r²SCAN+rVV10": 1.08, "HSE06-D3(BJ)": 1.17, "rev-vdW-DF2": 1.02, "RPBE": 0.92, "ωB97M-V": 1.45}, {"member": "InAs, at a threefold atom at the trench's edge and the dimer atom that it bears (bare In and bare As)", "r²SCAN+rVV10": 1.08, "HSE06-D3(BJ)": 1.18, "rev-vdW-DF2": 1.01, "RPBE": 0.87}], "agreement": {"margin": 0.03, "all methods but RPBE": {"on_each_member's_sign": {"agree": 2, "disagree": 0}, "on_each_pair's_order": {"agree": 0, "disagree": 0, "too_close_to_tell": 1}}, "all methods": {"on_each_member's_sign": {"agree": 2, "disagree": 0}, "on_each_pair's_order": {"agree": 0, "disagree": 0, "too_close_to_tell": 1}}, "HSE06-D3(BJ) against r²SCAN+rVV10": {"on_each_member's_sign": {"agree": 2, "disagree": 0}, "on_each_pair's_order": {"agree": 0, "disagree": 0, "too_close_to_tell": 1}, "mean_difference": 0.095, "mean_absolute_difference_as_percent_of_the_mean_size": 8.8, "mean_absolute_difference_in_changes_between_members_as_percent_of_their_mean_size": null}, "rev-vdW-DF2 against r²SCAN+rVV10": {"on_each_member's_sign": {"agree": 2, "disagree": 0}, "on_each_pair's_order": {"agree": 0, "disagree": 0, "too_close_to_tell": 1}, "mean_difference": -0.065, "mean_absolute_difference_as_percent_of_the_mean_size": 6.0, "mean_absolute_difference_in_changes_between_members_as_percent_of_their_mean_size": null}, "RPBE against r²SCAN+rVV10": {"on_each_member's_sign": {"agree": 2, "disagree": 0}, "on_each_pair's_order": {"agree": 0, "disagree": 0, "too_close_to_tell": 1}, "mean_difference": -0.185, "mean_absolute_difference_as_percent_of_the_mean_size": 17.1, "mean_absolute_difference_in_changes_between_members_as_percent_of_their_mean_size": null}}}, {"quantity": "the largest rise on the whole way from the reactants to the products, any desorption included, in eV", "methods_and_checks": ["Plane-wave PAW DFT on slabs in the DFT code, with no zero-point terms. A learned potential proposed the structures, r²SCAN+rVV10 converged them, and any other method is a single point on those. This sort of step missed our check against measurements. Against 3 measured activation energies of hydrides' and HCl's sticking on Si(001) and Ge(001), with zero-point terms added and the lowest of our mechanisms for each, r²SCAN+rVV10 was off by 0.33 eV on average (98% of their mean size), and too low in each. On the same structures the error was 0.26 eV (77%) in HSE06-D3(BJ), 0.21 eV (62%) in rev-vdW-DF2, 0.19 eV (57%) in RPBE. An apparent activation energy of sticking is only a rough measure of the saddle's energy from the gas. RPBE has no dispersion term, so can put a state that dispersion binds, as it does a large adsorbed molecule, far too high. The methods' agreement is therefore also counted without it."], "members": [{"member": "GaAs, at a threefold atom at the trench's edge and the dimer atom that it bears (bare Ga and bare As)", "r²SCAN+rVV10": 1.08, "HSE06-D3(BJ)": 1.17, "rev-vdW-DF2": 1.02, "RPBE": 0.92, "ωB97M-V": 1.45}, {"member": "InAs, at a threefold atom at the trench's edge and the dimer atom that it bears (bare In and bare As)", "r²SCAN+rVV10": 1.08, "HSE06-D3(BJ)": 1.18, "rev-vdW-DF2": 1.01, "RPBE": 0.87}], "agreement": {"margin": 0.03, "all methods but RPBE": {"on_each_member's_sign": {"agree": 2, "disagree": 0}, "on_each_pair's_order": {"agree": 0, "disagree": 0, "too_close_to_tell": 1}}, "all methods": {"on_each_member's_sign": {"agree": 2, "disagree": 0}, "on_each_pair's_order": {"agree": 0, "disagree": 0, "too_close_to_tell": 1}}, "HSE06-D3(BJ) against r²SCAN+rVV10": {"on_each_member's_sign": {"agree": 2, "disagree": 0}, "on_each_pair's_order": {"agree": 0, "disagree": 0, "too_close_to_tell": 1}, "mean_difference": 0.095, "mean_absolute_difference_as_percent_of_the_mean_size": 8.8, "mean_absolute_difference_in_changes_between_members_as_percent_of_their_mean_size": null}, "rev-vdW-DF2 against r²SCAN+rVV10": {"on_each_member's_sign": {"agree": 2, "disagree": 0}, "on_each_pair's_order": {"agree": 0, "disagree": 0, "too_close_to_tell": 1}, "mean_difference": -0.065, "mean_absolute_difference_as_percent_of_the_mean_size": 6.0, "mean_absolute_difference_in_changes_between_members_as_percent_of_their_mean_size": null}, "RPBE against r²SCAN+rVV10": {"on_each_member's_sign": {"agree": 2, "disagree": 0}, "on_each_pair's_order": {"agree": 0, "disagree": 0, "too_close_to_tell": 1}, "mean_difference": -0.185, "mean_absolute_difference_as_percent_of_the_mean_size": 17.1, "mean_absolute_difference_in_changes_between_members_as_percent_of_their_mean_size": null}}}, {"quantity": "the saddle's energy from the gas, in eV", "methods_and_checks": ["Plane-wave PAW DFT on slabs in the DFT code, with no zero-point terms. A learned potential proposed the structures, r²SCAN+rVV10 converged them, and any other method is a single point on those. This sort of step missed our check against measurements. Against 3 measured activation energies of hydrides' and HCl's sticking on Si(001) and Ge(001), with zero-point terms added and the lowest of our mechanisms for each, r²SCAN+rVV10 was off by 0.33 eV on average (98% of their mean size), and too low in each. On the same structures the error was 0.26 eV (77%) in HSE06-D3(BJ), 0.21 eV (62%) in rev-vdW-DF2, 0.19 eV (57%) in RPBE. An apparent activation energy of sticking is only a rough measure of the saddle's energy from the gas. RPBE has no dispersion term, so can put a state that dispersion binds, as it does a large adsorbed molecule, far too high. The methods' agreement is therefore also counted without it."], "members": [{"member": "GaAs, at a threefold atom at the trench's edge and the dimer atom that it bears (bare Ga and bare As)", "r²SCAN+rVV10": -0.08, "HSE06-D3(BJ)": -0.27, "rev-vdW-DF2": 0.08, "RPBE": 0.82, "ωB97M-V": 0.23}, {"member": "InAs, at a threefold atom at the trench's edge and the dimer atom that it bears (bare In and bare As)", "r²SCAN+rVV10": 0.06, "HSE06-D3(BJ)": -0.11, "rev-vdW-DF2": 0.2, "RPBE": 0.84}], "agreement": {"margin": 0.03, "all methods but RPBE": {"on_each_member's_sign": {"agree": 0, "disagree": 2}, "on_each_pair's_order": {"agree": 1, "disagree": 0}}, "all methods": {"on_each_member's_sign": {"agree": 0, "disagree": 2}, "on_each_pair's_order": {"agree": 0, "disagree": 0, "too_close_to_tell": 1}}, "HSE06-D3(BJ) against r²SCAN+rVV10": {"on_each_member's_sign": {"agree": 1, "disagree": 1}, "on_each_pair's_order": {"agree": 1, "disagree": 0}, "mean_difference": -0.18, "mean_absolute_difference_as_percent_of_the_mean_size": 257.1, "mean_absolute_difference_in_changes_between_members_as_percent_of_their_mean_size": 14.3}, "rev-vdW-DF2 against r²SCAN+rVV10": {"on_each_member's_sign": {"agree": 1, "disagree": 1}, "on_each_pair's_order": {"agree": 1, "disagree": 0}, "mean_difference": 0.15, "mean_absolute_difference_as_percent_of_the_mean_size": 214.3, "mean_absolute_difference_in_changes_between_members_as_percent_of_their_mean_size": 14.3}, "RPBE against r²SCAN+rVV10": {"on_each_member's_sign": {"agree": 1, "disagree": 1}, "on_each_pair's_order": {"agree": 0, "disagree": 0, "too_close_to_tell": 1}, "mean_difference": 0.84, "mean_absolute_difference_as_percent_of_the_mean_size": 1200.0, "mean_absolute_difference_in_changes_between_members_as_percent_of_their_mean_size": 85.7}}}, {"quantity": "the adsorption energy, in eV", "methods_and_checks": ["Plane-wave PAW DFT on slabs in the DFT code, with no zero-point terms. A learned potential proposed the structures, r²SCAN+rVV10 converged them, and any other method is a single point on those. This sort of step missed our check against measurements. Against 3 measured activation energies of hydrides' and HCl's sticking on Si(001) and Ge(001), with zero-point terms added and the lowest of our mechanisms for each, r²SCAN+rVV10 was off by 0.33 eV on average (98% of their mean size), and too low in each. On the same structures the error was 0.26 eV (77%) in HSE06-D3(BJ), 0.21 eV (62%) in rev-vdW-DF2, 0.19 eV (57%) in RPBE. An apparent activation energy of sticking is only a rough measure of the saddle's energy from the gas. RPBE has no dispersion term, so can put a state that dispersion binds, as it does a large adsorbed molecule, far too high. The methods' agreement is therefore also counted without it."], "members": [{"member": "GaAs, at a threefold atom at the trench's edge and the dimer atom that it bears (bare Ga and bare As)", "r²SCAN+rVV10": -1.16, "HSE06-D3(BJ)": -1.44, "rev-vdW-DF2": -0.94, "RPBE": -0.1, "ωB97M-V": -1.21}, {"member": "InAs, at a threefold atom at the trench's edge and the dimer atom that it bears (bare In and bare As)", "r²SCAN+rVV10": -1.02, "HSE06-D3(BJ)": -1.28, "rev-vdW-DF2": -0.82, "RPBE": -0.02}], "agreement": {"margin": 0.03, "all methods but RPBE": {"on_each_member's_sign": {"agree": 2, "disagree": 0}, "on_each_pair's_order": {"agree": 1, "disagree": 0}}, "all methods": {"on_each_member's_sign": {"agree": 1, "disagree": 0, "too_close_to_tell": 1}, "on_each_pair's_order": {"agree": 1, "disagree": 0}}, "HSE06-D3(BJ) against r²SCAN+rVV10": {"on_each_member's_sign": {"agree": 2, "disagree": 0}, "on_each_pair's_order": {"agree": 1, "disagree": 0}, "mean_difference": -0.27, "mean_absolute_difference_as_percent_of_the_mean_size": 24.8, "mean_absolute_difference_in_changes_between_members_as_percent_of_their_mean_size": 14.3}, "rev-vdW-DF2 against r²SCAN+rVV10": {"on_each_member's_sign": {"agree": 2, "disagree": 0}, "on_each_pair's_order": {"agree": 1, "disagree": 0}, "mean_difference": 0.21, "mean_absolute_difference_as_percent_of_the_mean_size": 19.3, "mean_absolute_difference_in_changes_between_members_as_percent_of_their_mean_size": 14.3}, "RPBE against r²SCAN+rVV10": {"on_each_member's_sign": {"agree": 1, "disagree": 0, "too_close_to_tell": 1}, "on_each_pair's_order": {"agree": 1, "disagree": 0}, "mean_difference": 1.03, "mean_absolute_difference_as_percent_of_the_mean_size": 94.5, "mean_absolute_difference_in_changes_between_members_as_percent_of_their_mean_size": 42.9}}}, {"quantity": "the reaction energy, in eV", "methods_and_checks": ["Plane-wave PAW DFT on slabs in the DFT code, with no zero-point terms. A learned potential proposed the structures, r²SCAN+rVV10 converged them, and any other method is a single point on those. This sort of step missed our check against measurements. Against 3 measured activation energies of hydrides' and HCl's sticking on Si(001) and Ge(001), with zero-point terms added and the lowest of our mechanisms for each, r²SCAN+rVV10 was off by 0.33 eV on average (98% of their mean size), and too low in each. On the same structures the error was 0.26 eV (77%) in HSE06-D3(BJ), 0.21 eV (62%) in rev-vdW-DF2, 0.19 eV (57%) in RPBE. An apparent activation energy of sticking is only a rough measure of the saddle's energy from the gas. RPBE has no dispersion term, so can put a state that dispersion binds, as it does a large adsorbed molecule, far too high. The methods' agreement is therefore also counted without it."], "members": [{"member": "GaAs, at a threefold atom at the trench's edge and the dimer atom that it bears (bare Ga and bare As)", "r²SCAN+rVV10": -1.13, "HSE06-D3(BJ)": -1.4, "rev-vdW-DF2": -0.91, "RPBE": -0.07, "ωB97M-V": -1.25}, {"member": "InAs, at a threefold atom at the trench's edge and the dimer atom that it bears (bare In and bare As)", "r²SCAN+rVV10": -0.92, "HSE06-D3(BJ)": -1.19, "rev-vdW-DF2": -0.72, "RPBE": 0.13}], "agreement": {"margin": 0.03, "all methods but RPBE": {"on_each_member's_sign": {"agree": 2, "disagree": 0}, "on_each_pair's_order": {"agree": 1, "disagree": 0}}, "all methods": {"on_each_member's_sign": {"agree": 1, "disagree": 1}, "on_each_pair's_order": {"agree": 1, "disagree": 0}}, "HSE06-D3(BJ) against r²SCAN+rVV10": {"on_each_member's_sign": {"agree": 2, "disagree": 0}, "on_each_pair's_order": {"agree": 1, "disagree": 0}, "mean_difference": -0.27, "mean_absolute_difference_as_percent_of_the_mean_size": 26.3, "mean_absolute_difference_in_changes_between_members_as_percent_of_their_mean_size": 0.0}, "rev-vdW-DF2 against r²SCAN+rVV10": {"on_each_member's_sign": {"agree": 2, "disagree": 0}, "on_each_pair's_order": {"agree": 1, "disagree": 0}, "mean_difference": 0.21, "mean_absolute_difference_as_percent_of_the_mean_size": 20.5, "mean_absolute_difference_in_changes_between_members_as_percent_of_their_mean_size": 9.5}, "RPBE against r²SCAN+rVV10": {"on_each_member's_sign": {"agree": 1, "disagree": 1}, "on_each_pair's_order": {"agree": 1, "disagree": 0}, "mean_difference": 1.05, "mean_absolute_difference_as_percent_of_the_mean_size": 102.9, "mean_absolute_difference_in_changes_between_members_as_percent_of_their_mean_size": 4.8}}}]}